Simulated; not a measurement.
{"formula": "TiCr2AlC2", "space_group": "P6_3/mmc", "property": "core-level shift in X-ray photoemission", "of": {"line": "Al 2p", "reference": "aluminium, in space group 225"}, "method": {"name": "r²SCAN without spin–orbit coupling, with a core electron lifted to the Fermi level on one atom in a supercell of 96 atoms, and the valence electrons relaxed (ΔSCF). Our own script subtracts the reference crystal's result", "program": "VASP 6.6.1", "known_error": "Our only tests on magnets were ten lines of Fe, Co, Ni, NiO, Co₃Sn₂S₂, CuBi₂O₄ and VN (to which r²SCAN gives moments), of which divalent Cu's lay 1.5 eV below the measured one, and the others from 0.7 below to 0.4 above, while in ionic oxides without moments most lines were about 1 eV too high."}, "notes": ["The spins were started in the crystal's antiferromagnetic order. The reference, aluminium, is calculated with no moments allowed, so any shift includes what the moments themselves do.", "A positive shift is a higher binding energy than the reference's. The initial-state part is from the level's depth in the ground state, and the screening part is positive where the hole is screened less well than in the reference. Satellites, vibrations and surfaces are left out.", "The level's depth is from the crystal's own cell, and the screening part from two runs of the supercell with the same settings, with the hole and without. There the hole's atom is a species of its own, and the others may have softer PAW files.", "The reference was calculated at its measured structure.", "The remaining notes are on the crystal's structure and ground state.", "r²SCAN can give a metal moments that are too large, or that the real one lacks, and can choose the wrong order."], "caution": "The crystal's structure or ground state is in some doubt; see the notes after the results.", "values": {"binding_energy_from_the_fermi_level_eV": 72.2, "binding_energy_shift_eV": -0.5, "initial_state_part_eV": -0.71, "screening_part_eV": 0.21, "counted_from": "the Fermi level", "reference_counted_from": "the Fermi level"}, "structure": {"cell": {"a": 2.937, "c": 17.887}, "sites": [["Ti", "2a", 0, 0, 0], ["Cr", "4f", "1/3", "2/3", 0.1316], ["Al", "2b", 0, 0, 0.25], ["C", "4f", "1/3", "2/3", 0.5737]], "relaxed_in": "r²SCAN", "starting_structure": "a calculated one from the Materials Cloud three-dimensional crystals database, as copied in the data set Massive Atomic Diversity"}, "ground_state": {"method": "r²SCAN", "program": "our DFT code", "energy_above_hull_meV_per_atom": 0, "magnetic_order": "antiferromagnetic"}, "notes_on_the_results": {"notes": ["The remaining notes are on the crystal's structure and ground state.", "A non-collinear magnetic order, of which none was calculated, is likely to be lower.", "In its magnetic order, a distortion shifts atoms by up to 0.01 Å, which is averaged out in the structure that is given."]}, "run_times": {"this_property": ["VASP, r²SCAN ground state with its core levels, 2 runs: 12 s (1 atom, 23×23×23 k-mesh) and 2.0 h (48 atoms, 168 k-points, spin-polarised) on 16 vCPUs (AMD EPYC).", "VASP, r²SCAN ΔSCF core-level binding energy from a ground state and a core-hole run, 2 runs: 77 s (27 atoms, 4×4×4 k-mesh) and 5.6 h (96 atoms, 32 k-points, spin-polarised) on 16 vCPUs (AMD EPYC).", "Together these used 122 vCPU-hours.", "Its runs, timed or not, include those on its reference."]}}